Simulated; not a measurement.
{"formula": "GdLuCu2O2Te2", "space_group": "P4mm", "property": "band gap", "method": {"name": "HSE06, without phonons or spin–orbit coupling, but for the values that name the coupling", "program": "dft", "known_error": "In our tests on 80 compounds of Cu or Ag, HSE06 missed the measured gap by 0.35 eV on average, and was usually too narrow."}, "notes": ["Whether the gap is direct is judged in the zone of the magnetic cell, which is twice as large as the crystal's primitive cell and folds its bands.", "That is with the moments along c, and is only an estimate, since a magnet's band edges may be other states in the two methods.", "The remaining notes are on the crystal's structure and ground state.", "r²SCAN can choose the wrong magnetic order, or give one to a crystal that really has none."], "structure": {"cell": {"a": 3.966, "c": 9.39}, "sites": [["Gd", "1a", 0, 0, 0], ["Lu", "1b", 0.5, 0.5, 0.2291], ["Cu", "2c", 0.5, 0, 0.6164], ["O", "2c", 0.5, 0, 0.1224], ["Te", "1a", 0, 0, 0.4299], ["Te", "1b", 0.5, 0.5, 0.8033]], "relaxed_in": "r²SCAN", "starting_structure": "a calculated one from the Open Quantum Materials Database"}, "values": {"band_gap_eV": 2.05, "gap_type": "direct", "least_direct_gap_eV": 2.05, "band_gap_with_spin_orbit_eV": 1.8}, "ground_state": {"method": "r²SCAN", "program": "dft", "energy_above_hull_meV_per_atom": 52, "band_gap_eV": 1.55, "band_gap_with_spin_orbit_eV": 1.3, "magnetic_order": "antiferromagnetic"}, "notes_on_the_results": {"notes": ["The gap with spin–orbit coupling is HSE06's, less the 0.25 eV that the coupling takes from the gap in r²SCAN on this structure."]}, "run_times": {"this_property": ["HSE06 single point with band energies (16 atoms, 32 k-points, bands at 2 k-points, spin-polarised): 2.1 min on 16 vCPUs (Intel Xeon)."]}}